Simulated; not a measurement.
{"formula": "LaRu2PN", "space_group": "Cmcm", "property": "Mössbauer parameters", "of": {"nucleus": "99Ru"}, "method": {"name": "r²SCAN", "program": "dft", "known_error": "In our tests its isomer shifts missed 11 measured ones by 0.06 mm/s on average, of a range of 1.9."}, "notes": ["The parameters are for atoms at rest. Velocities are for the γ ray of 89.4 keV. The coupling is eQVzz, for the excited level's tabulated quadrupole moment Q of +231 mb (Stone, IAEA, INDC(NDS)-0833, 2021).", "The isomer shift is against Ru metal, from the density at the nucleus by a straight line that is fitted to the measured shifts of 11 sites. Four of those are complex ions, which we calculated in salts of our own choice. We haven't compared this nucleus's calculated couplings with measured ones."], "structure": {"cell": {"a": 3.805, "b": 11.257, "c": 7.098}, "sites": [["La", "4c", 0, 0.4571, 0.25], ["Ru", "8f", 0, 0.1688, 0.0535], ["P", "4c", 0, 0.7287, 0.25], ["N", "4a", 0, 0, 0]], "relaxed_in": "r²SCAN", "starting_structure": "a calculated one, made by putting other elements into a structure from the Materials Project or the Crystallography Open Database and relaxing it with the learned potential PET-OMat"}, "values": {"sites": {"Ru": {"isomer_shift_mm_per_s": -0.4, "quadrupole_coupling_mm_per_s": 0.42, "Vzz_1e21_V_per_m2": 5.45, "asymmetry": 0.71, "Vzz_axis": "at 14° to its shortest bond (to N)"}}}, "ground_state": {"method": "r²SCAN", "program": "dft", "energy_above_hull_meV_per_atom": 188, "magnetic_order": "none"}, "notes_on_the_results": {"notes": ["By Löwdin's projections, Ru's d orbitals hold 7.25 electrons, and dxy + dx²−y² − (dxz + dyz)/2 − dz² is +0.41, with z along the axis of Vzz. These counts move charge from anions to cations, so they compare only between sites with like neighbours, and to about 0.03 electron. A positive imbalance makes Vzz more positive, but uneven p orbitals, which aren't counted, often outweigh it."]}, "run_times": {"this_property": ["r²SCAN single point with electric field gradients, 2 runs (10 atoms): 13 s (1,344 k-points) and 21 s (2,700 k-points) on 16 vCPUs (AMD EPYC).", "r²SCAN single point (10 atoms, 540 k-points): 25 s on 4 vCPUs (AMD EPYC).", "Together these used 11 vCPU-minutes."]}}